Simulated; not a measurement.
{"formula": "Li2TeO4", "space_group": "P4_122", "property": "Seebeck coefficient against doping and temperature", "of": {"carriers": "electrons"}, "method": {"name": "Boltzmann equation at a constant relaxation time, on HSE06's bands with spin–orbit coupling, as our own script fitted them to its levels and r²SCAN's", "program": "The DFT code and BoltzTraP2 26.3.1", "known_error": "In our only tests with gaps over 1 eV in r²SCAN, on three oxides and TiCoSb, whose gaps reach 2.2 eV, it fell short of all 14 measured coefficients, typically by a third. Our checks add no k-points between the lines that a note describes, so a value can occasionally be off by several times what they show, above all where many bands cross near an edge, as in a supercell."}, "notes": ["Each mass is that of one parabolic band with as many electrons and the same conductivity or Seebeck coefficient.", "The values without an axis are for grains of all orientations side by side.", "While one sign of carrier conducts, the coefficient depends on how the relaxation time changes with energy, and not on its length. The second set of values has scattering in proportion to the density of states, which in doped crystals missed measurements by more, nearly always falling short, and sometimes had the wrong sign.", "The highest power factor is sought among the dopings of 10¹⁷ to 10²¹ per cm³ that give the coefficient the carriers' own sign, and leave the Fermi level within 0.5 eV of the gap.", "Doping only moves the Fermi level in the static crystal's bands, which is crude at 10²¹ per cm³. Phonon drag and polarons are left out, and whether the crystal can be so doped or so heated isn't calculated.", "The remaining notes are on the crystal's structure and ground state.", "The gap in r²SCAN is typically 20 to 30% too narrow, by our tests."], "structure": {"cell": {"a": 6.036, "c": 8.305}, "sites": [["Li", "4a", 0, 0.2076, 0], ["Li", "4c", 0.2455, 0.2455, 0.375], ["Te", "4b", 0.5, 0.2299, 0], ["O", "8d", 0.0309, 0.2683, 0.7446], ["O", "8d", 0.2751, 0.4808, 0.9841]], "relaxed_in": "r²SCAN", "starting_structure": "a calculated one from the Materials Project"}, "values": {"net_doping_per_cm3": [1e+18, 1e+19, 1e+20, 1e+21], "seebeck_coefficient_microvolt_per_K": {"300 K": [-429, -236, -82, -21], "600 K": [-520, -324, -145, -40], "900 K": [-575, -378, -191, -58]}, "seebeck_coefficient_with_scattering_by_density_of_states_microvolt_per_K": {"300 K": [-382, -192, -51, -2], "600 K": [-468, -273, -100, -3], "900 K": [-519, -322, -137, -7]}, "seebeck_coefficient_by_axis_microvolt_per_K": {"a": {"300 K": [-429, -236, -82, -19], "600 K": [-520, -324, -145, -36], "900 K": [-574, -377, -190, -52]}, "c": {"300 K": [-429, -236, -83, -25], "600 K": [-521, -325, -146, -47], "900 K": [-577, -380, -194, -69]}}, "conductivity_over_relaxation_time_1e18_per_ohm_m_s": {"300 K": [0.045, 0.45, 4.2, 29], "600 K": [0.042, 0.42, 4.0, 28], "900 K": [0.039, 0.39, 3.8, 27]}, "conductivity_over_relaxation_time_by_axis_1e18_per_ohm_m_s": {"a": {"300 K": [0.045, 0.45, 4.2, 28], "600 K": [0.042, 0.42, 4.0, 27], "900 K": [0.039, 0.39, 3.8, 26]}, "c": {"300 K": [0.044, 0.44, 4.1, 30], "600 K": [0.042, 0.42, 4.0, 30], "900 K": [0.039, 0.39, 3.8, 29]}}, "fermi_level_above_the_conduction_band_bottom_eV": {"300 K": [-0.06, 0.0, 0.12, 0.48], "600 K": [-0.19, -0.06, 0.1, 0.47], "900 K": [-0.33, -0.15, 0.06, 0.45]}, "conductivity_mass_in_electron_masses": {"300 K": [0.63, 0.63, 0.68, 0.98], "600 K": [0.67, 0.67, 0.71, 1.0], "900 K": [0.71, 0.72, 0.75, 1.0]}, "seebeck_mass_in_electron_masses": {"300 K": [0.6, 0.61, 0.62, 0.7], "600 K": [0.62, 0.62, 0.63, 0.67], "900 K": [0.63, 0.63, 0.64, 0.66]}, "highest_power_factor_over_relaxation_time_1e10_W_per_m_K2_s": {"300 K": 3.1, "600 K": 8.4, "900 K": 15}, "doping_at_that_power_factor_per_cm3": {"300 K": 4e+19, "600 K": 1e+20, "900 K": 2e+20}, "seebeck_coefficient_at_that_power_factor_microvolt_per_K": {"300 K": -132, "600 K": -138, "900 K": -145}, "gap_of_these_bands_eV": 4.43}, "ground_state": {"method": "r²SCAN", "program": "dft", "energy_above_hull_meV_per_atom": 0, "magnetic_order": "none"}, "notes_on_the_results": {"notes": ["The bands are r²SCAN's, corrected by a fit to HSE06's own levels at 36 k-points. Near the edges the fit misses a point that is left out of it by about 4 meV, on average.", "The bands have a gap of 4.43 eV, against a gap of 3.27 eV in r²SCAN with spin–orbit coupling.", "Within 0.3 eV of their bottom, the conduction bands have minima at Γ (one valley).", "The sums count the calculated bands' states within 1.2 eV of the band edges, with BoltzTraP2's limit on the Fermi function's argument (fd._FD_XMAX) set to 60. For the second set, our script finds the mean squared velocity at each energy in bins of 0.005 meV, on up to eight randomly shifted k-meshes.", "BoltzTraP2 interpolated the bands from 146 k-points that symmetry leaves distinct, and misses further points near the edges by about 1 meV. The crystal's lattice planes lie up to 8.3 Å apart, so each k-point near a band edge was put on a line of 12 across the zone, at right angles to those planes. As a check, the sums were repeated with lines of half as many, and with a Fourier series that is smoother from one line to the next, each time with other random shifts. That changes the given tables of Seebeck coefficients and conductivities by 5% or less, with a coefficient's size taken as at least 86 μV/K and at most 500."]}, "run_times": {"this_property": ["r²SCAN+SOC single point with band energies, 4 runs (28 atoms, 36 k-points): from 16 s (bands at 3 k-points) to 38 s (bands at 40 k-points) on 16 vCPUs (AMD EPYC), summing to 1.7 min.", "Gaussian-process model of a hybrid's correction to the bands, 3 runs: 1 s each on 4 vCPUs (Intel Xeon), summing to 3 s.", "HSE06+SOC single point with band energies, 4 runs (28 atoms, 18 k-points, light settings): from 83 s (bands at 9 k-points) to 1.9 min (bands at 6 k-points) on 32 vCPUs, summing to 6.4 min.", "r²SCAN+SOC single point with band energies, 2 runs (28 atoms, 36 k-points): 2.0 min (bands at 55 k-points) and 2.1 min (bands at 54 k-points) on 16 vCPUs (Intel Xeon).", "BoltzTraP2, band interpolation and Boltzmann transport, 3 runs (28 atoms, 38 bands): from 33 s to 41 s (both of those: 146 irreducible k-points) on 4 vCPUs (AMD EPYC), summing to 1.9 min.", "BoltzTraP2, band interpolation and search for valleys (28 atoms, 38 bands, 43 irreducible k-points): 4 s on 4 vCPUs (AMD EPYC).", "Together these used 5.1 vCPU-hours."]}}